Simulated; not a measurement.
{"material": "Al0.67Sc0.33N with Mg on 2.08% of the cation sites and Ti on 2.08% of the cation sites, stress-free", "series": ["Al0.67Sc0.33N with 1 X on cation sites and 1 Ti on cation sites, in a cell of 48 formula units, stress-free: the element X changes", "Al0.67Sc0.33N with 1 Mg on cation sites and 1 X on cation sites, in a cell of 48 formula units, stress-free: the element X changes", "Al0.67Sc0.33N with n Mg on cation sites and n Ti on cation sites, in a cell of 48 formula units, stress-free: the number n changes"], "method": "Plane-wave PAW DFT in our DFT code, with static nuclei, in a neutral periodic cell of 48 formula units, Al30Sc16TiMgN48. Structures were searched with the learned potential PET-MAD, which also proposed the steps, and relaxed on r²SCAN+rVV10's forces at the k-point (¼, ¼, ¼). Values in r²SCAN, PBEsol and LDA are each relaxed again in that functional, on its own lattice, and HSE06's are single points on the r²SCAN+rVV10 structures. Energies, gaps and charges are taken on four k-points that include Γ, after a search for lower electronic states, which also tries spin in the main method, and in the others if the gap is narrow. A gap is between the last filled and the first empty level there, a defect's included. The smooth cutoff is centred at 570 eV, or 510 eV in HSE06. The cell's size and c/a are free, and it keeps its hexagonal or cubic shape. The cations are in one fixed quasi-random arrangement. Coordinations are Hoppe's effective ones, with their weighted bond lengths. The layered structure is the wurtzite's own cell, relaxed with each column's mean buckling held at zero, so it needn't be a minimum. Rock salt and zinc blende have a quasi-random arrangement of their own. Two cells' levels are lined up by the mean electrostatic potential at their N atoms. There is no vibrational, surface or interface energy.", "known_errors": ["The checks against measurements give mean differences, for r²SCAN+rVV10 unless another method is named. Our marks were set beforehand. A value's is in brackets, and changes between compositions or stresses have to be within 50% of their size, with 80% going the right way.", "The lattice constant a, against AlScN and GaScN films: 0.8% off on 13 values (mark 1%); the changes are 31% off; 9 of 9 go the right way. This met our marks.", "The ratio c/a, against AlScN, AlBN, GaScN and ZnMgO films: 0.9% off on 20 values (mark 1.5%); the changes are 33% off; 12 of 12 go the right way. This met our marks.", "The HSE06 gap, against AlScN, AlBN, AlYN and ZnMgO films: 12% off on 13 values (mark 10%); the changes are 39% off; 7 of 8 go the right way. This missed our marks.", "The dopant's share past which rock salt is lower than wurtzite, against where it first appears in films: 33% off on 4 values (mark 25%). This missed our marks. It's 49% against 35 to 40% in AlScN, 37% against 58% in ZnMgO, and 19% against 30% in AlCrN.", "Other dopants weren't checked, nor the effects of vacancies or strain.", "VASP's r²SCAN+rVV10 differs by 1% on 7 energies (of 339 meV per formula unit on average).", "In undoped crystals, on 33 energies (of 350 meV per formula unit on average), the differences from the RPA are 3% for r²SCAN+rVV10, 5% for r²SCAN, 9% for PBEsol, 6% for LDA and 4% for HSE06.", "A doped cell's stress-free phases are searched twice, the second time harder. So a lower form may remain.", "Another quasi-random arrangement of the dopants changed 36 energies between phases by 5% on average, and 27 meV per formula unit at most."], "energy_over_the_wurtzite_phase_meV_per_formula_unit": {"layered hexagonal (held flat)": {"r²SCAN+rVV10": 58.5, "r²SCAN": 69.1, "PBEsol": 25.6, "LDA": 15.4, "HSE06": 57.4, "methods_agree_on_the_sign": "yes"}, "rock salt": {"r²SCAN+rVV10": 84.3, "r²SCAN": 129.9, "PBEsol": 12.8, "LDA": -11.3, "HSE06": 93.3, "methods_agree_on_the_sign": "no"}, "zinc blende": {"r²SCAN+rVV10": 112.5, "r²SCAN": 110.8, "PBEsol": 108.0, "LDA": 113.0, "HSE06": 115.4, "methods_agree_on_the_sign": "yes"}}, "lowest_of_these": {"r²SCAN+rVV10": "wurtzite", "r²SCAN": "wurtzite", "PBEsol": "wurtzite", "LDA": "rock salt", "HSE06": "wurtzite"}, "changes": {"from": "AlN with Sc on 33.3% of the cation sites, stress-free", "the layered hexagonal (held flat) phase's energy over the wurtzite phase's, in meV per formula unit": {"r²SCAN+rVV10": -17.1, "r²SCAN": -17.2, "PBEsol": -15.1, "LDA": -15.6, "HSE06": -16.7, "methods_agree_on_the_sign": "yes"}, "the rock salt phase's energy over the wurtzite phase's, in meV per formula unit": {"r²SCAN+rVV10": -17.6, "r²SCAN": -17.5, "PBEsol": -13.6, "LDA": -14.6, "HSE06": -15.7, "methods_agree_on_the_sign": "yes"}, "the zinc blende phase's energy over the wurtzite phase's, in meV per formula unit": {"r²SCAN+rVV10": 8.9, "r²SCAN": 8.7, "PBEsol": 9.1, "LDA": 9.8, "HSE06": 8.5, "methods_agree_on_the_sign": "yes"}, "the wurtzite phase's gap, in eV": {"r²SCAN+rVV10": -0.42, "r²SCAN": -0.46, "PBEsol": -0.29, "LDA": -0.27, "HSE06": -0.33, "methods_agree_on_the_sign": "yes"}, "the wurtzite phase's last filled and first empty levels, in eV": {"HSE06": [0.12, -0.21]}}, "phases": {"wurtzite": {"search": "PET-MAD relaxed 51 starts, of which 51 kept this phase, and r²SCAN+rVV10 refined 2.", "r²SCAN+rVV10": {"a_A": 3.274, "c_A": 4.987, "c_over_a": 1.523, "mean_u": 0.3966, "least_and_most_buckling_of_a_column_A": [0.33, 0.62], "volume_per_cation_site_A3": 23.15, "by_element": {"Al": {"coordination": 4.0, "bond_A": 1.906, "bader_charge_e": 2.49}, "Sc": {"coordination": 4.0, "bond_A": 2.075, "bader_charge_e": 1.88}, "Mg": {"coordination": 4.0, "bond_A": 2.061, "bader_charge_e": 1.69}, "Ti": {"coordination": 4.0, "bond_A": 1.948, "bader_charge_e": 2.05}, "N": {"coordination": 3.8, "bond_A": 1.949, "bader_charge_e": -2.26}}}, "r²SCAN": {"a_A": 3.276, "c_A": 5.007}, "PBEsol": {"a_A": 3.282, "c_A": 4.961}, "LDA": {"a_A": 3.259, "c_A": 4.902}, "gap_eV": {"r²SCAN+rVV10": 3.28, "r²SCAN": 3.29, "PBEsol": 2.9, "LDA": 2.87, "HSE06": 4.25}}, "layered hexagonal (held flat)": {"r²SCAN+rVV10": {"a_A": 3.438, "c_A": 4.285, "c_over_a": 1.246, "mean_u": 0.5, "least_and_most_buckling_of_a_column_A": [0.0, 0.0], "volume_per_cation_site_A3": 21.94, "by_element": {"Al": {"coordination": 4.6, "bond_A": 1.977, "bader_charge_e": 2.51}, "Sc": {"coordination": 4.9, "bond_A": 2.111, "bader_charge_e": 1.88}, "Mg": {"coordination": 4.6, "bond_A": 2.115, "bader_charge_e": 1.7}, "Ti": {"coordination": 4.8, "bond_A": 1.999, "bader_charge_e": 2.07}, "N": {"coordination": 4.6, "bond_A": 2.018, "bader_charge_e": -2.27}}}, "r²SCAN": {"a_A": 3.443, "c_A": 4.292}, "PBEsol": {"a_A": 3.443, "c_A": 4.273}, "LDA": {"a_A": 3.416, "c_A": 4.233}, "gap_eV": {"r²SCAN+rVV10": 1.83, "r²SCAN": 1.84, "PBEsol": 1.45, "LDA": 1.4, "HSE06": 2.68}, "last_filled_and_first_empty_levels'_shifts_from_the_wurtzite_phase_eV": {"HSE06": [1.21, -0.35]}}, "rock salt": {"search": "PET-MAD relaxed 51 starts, of which 51 kept this phase, and r²SCAN+rVV10 refined 2.", "r²SCAN+rVV10": {"a_A": 4.222, "volume_per_cation_site_A3": 18.81, "by_element": {"Al": {"coordination": 5.8, "bond_A": 2.071, "bader_charge_e": 2.52}, "Sc": {"coordination": 5.9, "bond_A": 2.163, "bader_charge_e": 1.89}, "Mg": {"coordination": 5.9, "bond_A": 2.153, "bader_charge_e": 1.71}, "Ti": {"coordination": 5.9, "bond_A": 2.068, "bader_charge_e": 2.12}, "N": {"coordination": 5.8, "bond_A": 2.099, "bader_charge_e": -2.29}}}, "r²SCAN": {"a_A": 4.228}, "PBEsol": {"a_A": 4.22}, "LDA": {"a_A": 4.185}, "gap_eV": {"r²SCAN+rVV10": 1.41, "r²SCAN": 1.42, "PBEsol": 0.98, "LDA": 0.92, "HSE06": 2.21}, "last_filled_and_first_empty_levels'_shifts_from_the_wurtzite_phase_eV": {"HSE06": [1.08, -0.96]}}, "zinc blende": {"search": "PET-MAD relaxed 51 starts, of which 51 kept this phase, and r²SCAN+rVV10 refined 2.", "r²SCAN+rVV10": {"a_A": 4.542, "volume_per_cation_site_A3": 23.43, "by_element": {"Al": {"coordination": 4.0, "bond_A": 1.911, "bader_charge_e": 2.48}, "Sc": {"coordination": 4.0, "bond_A": 2.073, "bader_charge_e": 1.86}, "Mg": {"coordination": 4.0, "bond_A": 2.066, "bader_charge_e": 1.69}, "Ti": {"coordination": 4.0, "bond_A": 1.929, "bader_charge_e": 2.02}, "N": {"coordination": 3.8, "bond_A": 1.953, "bader_charge_e": -2.25}}}, "r²SCAN": {"a_A": 4.549}, "PBEsol": {"a_A": 4.543}, "LDA": {"a_A": 4.506}, "gap_eV": {"r²SCAN+rVV10": 2.96, "r²SCAN": 2.98, "PBEsol": 2.54, "LDA": 2.54, "HSE06": 3.72}, "last_filled_and_first_empty_levels'_shifts_from_the_wurtzite_phase_eV": {"HSE06": [0.02, -0.51]}}}, "r²SCAN+rVV10_structure_of_the_wurtzite_phase": {"cell_A": [[9.823, 0.0, 0.0], [0.0, 11.342, 0.0], [0.0, 0.0, 9.973]], "fractional_positions": {"Al": "0.9990 0.0098 0.0028; 0.1664 0.2436 0.0019; 0.9977 0.1604 0.2516; 0.9937 0.0063 0.5036; 0.1529 0.2533 0.5029; 0.9970 0.1663 0.7542; 0.1657 0.4108 0.7569; 0.1588 0.9256 0.2557; 0.9936 0.4972 0.5107; 0.9960 0.6719 0.7448; 0.1605 0.9220 0.7512; 0.3331 0.1693 0.2627; 0.5070 0.4090 0.2584; 0.5105 0.2488 0.4998; 0.3394 0.4960 0.0087; 0.5020 0.7473 0.9992; 0.5098 0.9202 0.2589; 0.5132 0.7507 0.5058; 0.5044 0.9126 0.7466; 0.8327 0.2442 0.0002; 0.6689 0.1616 0.2582; 0.6737 0.9975 0.5044; 0.8325 0.2446 0.5044; 0.6717 0.1608 0.7491; 0.6588 0.4985 0.9991; 0.8354 0.9215 0.2578; 0.6742 0.5038 0.5041; 0.8305 0.7510 0.5087; 0.6712 0.6725 0.7547; 0.8388 0.9226 0.7476", "Sc": "0.1599 0.4090 0.2388; 0.9965 0.4957 0.9829; 0.1626 0.7565 0.9994; 0.1583 0.7547 0.4928; 0.3340 0.9988 0.0050; 0.5014 0.2525 0.0015; 0.3364 0.9987 0.4841; 0.3297 0.1646 0.7339; 0.5021 0.4174 0.7402; 0.3390 0.6733 0.2417; 0.3307 0.4946 0.4857; 0.3335 0.6682 0.7464; 0.6699 0.9984 0.9967; 0.8301 0.4095 0.2540; 0.8336 0.7571 0.9913; 0.6697 0.6696 0.2443", "Mg": "0.9934 0.6696 0.2557", "Ti": "0.8302 0.4120 0.7411", "N": "0.9967 0.0026 0.1946; 0.1656 0.2293 0.1931; 0.9938 0.1675 0.4436; 0.1437 0.4119 0.4473; 0.9999 0.0066 0.6931; 0.1463 0.2552 0.6928; 0.9992 0.1726 0.9448; 0.1821 0.4069 0.9521; 0.9909 0.4999 0.1856; 0.1650 0.7663 0.2099; 0.9830 0.6568 0.4675; 0.1483 0.9304 0.4429; 0.0002 0.4988 0.7120; 0.1546 0.7596 0.7065; 0.9994 0.6664 0.9325; 0.1544 0.9316 0.9411; 0.3380 0.0033 0.2260; 0.5023 0.2446 0.2141; 0.3306 0.1862 0.4578; 0.5210 0.4117 0.4527; 0.3341 0.9842 0.6967; 0.5167 0.2418 0.6906; 0.3260 0.1698 0.9422; 0.4982 0.4257 0.9456; 0.3468 0.4884 0.2060; 0.5053 0.7689 0.1866; 0.3480 0.6754 0.4566; 0.5212 0.9096 0.4476; 0.3175 0.4918 0.6928; 0.5164 0.7526 0.6945; 0.3411 0.6587 0.9638; 0.5004 0.9028 0.9350; 0.6693 0.0027 0.2072; 0.8325 0.2341 0.1911; 0.6713 0.1622 0.4494; 0.8320 0.4114 0.4700; 0.6697 0.9986 0.6976; 0.8332 0.2418 0.6948; 0.6758 0.1703 0.9370; 0.8128 0.4052 0.9342; 0.6565 0.4904 0.1881; 0.8327 0.7682 0.1953; 0.6717 0.6654 0.4549; 0.8362 0.9171 0.4521; 0.6805 0.5124 0.6945; 0.8320 0.7565 0.7038; 0.6575 0.6588 0.9458; 0.8487 0.9307 0.9343"}}, "run_times": ["one phase's search with PET-MAD, and its r²SCAN+rVV10 relaxations in our DFT code, 6 runs (96 atoms): 107 to 435 s each on 8 vCPUs (Intel Xeon).", "one route's r²SCAN+rVV10 relaxations and elastic bands in our DFT code, with starts and steps from PET-MAD (96 atoms): 508 s on 8 vCPUs (AMD EPYC).", "r²SCAN+rVV10 single points in our DFT code, with a search for lower electronic states and Bader charges (96 atoms): 1,219 s on 8 vCPUs (Intel Xeon).", "the phases, bands and saddle relaxed again in r²SCAN, in our DFT code, with steps from PET-MAD (96 atoms): 839 s on 8 vCPUs (Intel Xeon).", "r²SCAN single points in our DFT code, with a search for lower electronic states (96 atoms): 362 s on 8 vCPUs (AMD EPYC).", "the phases, bands and saddle relaxed again in PBEsol, in our DFT code, with steps from PET-MAD (96 atoms): 1,692 s on 8 vCPUs (Intel Xeon).", "PBEsol single points in our DFT code, with a search for lower electronic states (96 atoms): 92 s on 8 vCPUs (Intel Xeon).", "the phases, bands and saddle relaxed again in LDA, in our DFT code, with steps from PET-MAD (96 atoms): 810 s on 8 vCPUs (Intel Xeon).", "LDA single points in our DFT code, with a search for lower electronic states (96 atoms): 143 s on 8 vCPUs (Intel Xeon).", "HSE06 single points in our DFT code, with a search for lower electronic states (96 atoms): 40 s on one H100."]}